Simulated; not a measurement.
{"formula": "ScCrF5", "space_group": "P2_1/c", "property": "Bader charges", "method": {"name": "r²SCAN+U (U = 1 eV on Cr), with Bader's analysis of the density", "program": "our DFT code", "known_error": "In our tests on over 100 crystals, our DFT code's and VASP's mean charges of an element differed by 0.01 e in the median, and by about 0.3 e at most, in perchlorates, where our DFT code's match a calculation with all the electrons."}, "notes": ["A Bader charge is not an oxidation state: in a salt it's usually smaller, and in an alloy it also counts how the atoms share the space.", "Our own script averages the atoms' charges, and gives any maximum of the density on a bond between two like atoms of a non-metal or metalloid to those atoms.", "The remaining notes are on the crystal's structure and ground state.", "In our tests on five chlorides and bromides, the gap in r²SCAN with a U was up to 1.5 eV too narrow. We have tested no fluoride, whose gap may be several eV too narrow.", "r²SCAN+U can choose the wrong magnetic order, or give one to a crystal that really has none."], "caution": "The crystal's structure or ground state is in some doubt; see the notes after the results.", "values": {"mean_charges_e": {"Sc": 2.27, "Cr": 1.61, "F": -0.78}, "mean_basin_volumes_Å3": {"Sc": 8.1, "Cr": 12.4, "F": 16.2}}, "structure": {"cell": {"a": 5.433, "b": 9.986, "c": 7.954, "beta": 105.61}, "sites": [["Sc", "4e", 0.0766, 0.2439, 0.363], ["Cr", "4e", 0.4978, 0.5035, 0.7231], ["F", "4e", 0.106, 0.2163, 0.6184], ["F", "4e", 0.1909, 0.605, 0.2156], ["F", "4e", 0.1932, 0.6167, 0.6617], ["F", "4e", 0.3505, 0.1046, 0.3789], ["F", "4e", 0.3527, 0.1116, 0.937]], "relaxed_in": "r²SCAN+U (U = 1 eV on Cr)", "starting_structure": "a calculated one from the Alexandria database"}, "ground_state": {"method": "r²SCAN+U", "program": "our DFT code", "energy_above_hull_meV_per_atom": 24, "magnetic_order": "ferromagnetic", "kind_of_order_is_decided_in_this_method": false}, "notes_on_the_results": {"notes": ["The basins leave out 2% of the cell, where the density is under 0.001 electrons per bohr³.", "The remaining notes are on the crystal's structure and ground state.", "The lowest calculated mixture of competing phases rests on the fitted energy of Cr, with which that metal's compounds are usually off by 0.1 eV for each of its atoms, and seldom by over 0.3. Alloys and other metal-rich compounds of Cr are left out in r²SCAN+U, and one of them might lower the mixture.", "The magnetic order is undecided, since the lowest states are too close to rank with confidence.", "The gap depends on the order: in r²SCAN+U and on the same k-points, another state, with opposed spins and no net moment, has a gap that is 0.15 eV wider."]}, "run_times": {"this_property": ["Our DFT code, r²SCAN+U single point with Bader charges (28 atoms, 108 k-points, spin-polarised): 67 s on 16 vCPUs (AMD EPYC)."]}}